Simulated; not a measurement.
{"formula": "Rb2PbO3", "space_group": "Cmc2_1", "property": "infrared spectrum", "method": {"name": "r²SCAN, from the harmonic vibrations at Γ and the Born charges", "program": "dft", "known_error": "In our tests of r²SCAN on 200 measured infrared and Raman lines of 41 crystals, half of the frequencies were within 1.6% and nine in ten within 7%, soft ones worst, but no intensity was compared with a measurement."}, "notes": ["By symmetry, the optical modes are 8A2, seen in Raman spectra alone; and 9A1 + 7B1 + 9B2, seen in both Raman and infrared spectra.", "Only a few kinds of bond are examined in naming a mode's motion, so it may also stretch others.", "The lines are at their harmonic, transverse frequencies. Stability away from Γ wasn't calculated. Intensities are areas, averaged over directions and for a mole of the formula as it's written. A relative one has the largest as 100, and is null where symmetry forbids the line. Brackets give the direction of the field that is absorbed. Only the main shares of the kinetic energy are given.", "r²SCAN can greatly overstate the polar distortion of a salt of Pb or Bi, and the frequencies and the static permittivity may then be well off.", "The values leave out spin–orbit coupling.", "The remaining notes are on the crystal's structure and ground state.", "The gap in r²SCAN is typically 20 to 30% too narrow, by our tests."], "structure": {"cell": {"a": 10.932, "b": 7.411, "c": 6.048}, "sites": [["Rb", "8b", 0.1621, 0.1428, 0], ["Pb", "4a", 0, 0.4068, 0.4739], ["O", "4a", 0, 0.139, 0.4011], ["O", "8b", 0.1295, 0.5216, 0.2341]], "relaxed_in": "r²SCAN", "starting_structure": "a measured one from the Crystallography Open Database"}, "values": {"infrared_active_lines": 25, "strongest_line_cm-1": 367, "its_intensity_km_per_mol": 766, "total_intensity_km_per_mol": 2451, "highest_polar_longitudinal_frequency_cm-1": 615, "lines": [{"frequency_cm-1": 64, "symmetry": "B1 (∥ a)", "relative_intensity": 0, "raman_active": true, "kinetic_energy": "Rb 98%"}, {"frequency_cm-1": 65, "symmetry": "A2", "relative_intensity": null, "raman_active": true, "kinetic_energy": "Rb 56%, Pb 29%, O 15%"}, {"frequency_cm-1": 67, "symmetry": "A1 (∥ c)", "relative_intensity": 2, "raman_active": true, "kinetic_energy": "Rb 63%, Pb 31%"}, {"frequency_cm-1": 71, "symmetry": "A2", "relative_intensity": null, "raman_active": true, "kinetic_energy": "Rb 97%"}, {"frequency_cm-1": 76, "symmetry": "A1 (∥ c)", "relative_intensity": 1, "raman_active": true, "kinetic_energy": "Rb 75%"}, {"frequency_cm-1": 82, "symmetry": "B1 (∥ a)", "relative_intensity": 0, "raman_active": true, "kinetic_energy": "Rb 77%, O 20%"}, {"frequency_cm-1": 87, "symmetry": "B2 (∥ b)", "relative_intensity": 3, "raman_active": true, "kinetic_energy": "Rb 74%, Pb 21%"}, {"frequency_cm-1": 89, "symmetry": "A2", "relative_intensity": null, "raman_active": true, "kinetic_energy": "Rb 97%"}, {"frequency_cm-1": 94, "symmetry": "B2 (∥ b)", "relative_intensity": 0, "raman_active": true, "kinetic_energy": "Rb 97%"}, {"frequency_cm-1": 98, "symmetry": "A2", "relative_intensity": null, "raman_active": true, "kinetic_energy": "Pb 50%, Rb 45%"}, {"frequency_cm-1": 104, "symmetry": "B1 (∥ a)", "relative_intensity": 5, "raman_active": true, "kinetic_energy": "Rb 47%, O 27%, Pb 26%"}, {"frequency_cm-1": 108, "symmetry": "A1 (∥ c)", "relative_intensity": 1, "raman_active": true, "kinetic_energy": "Rb 64%, Pb 24%"}, {"frequency_cm-1": 110, "symmetry": "B2 (∥ b)", "relative_intensity": 4, "raman_active": true, "kinetic_energy": "Rb 83%"}, {"frequency_cm-1": 114, "symmetry": "A1 (∥ c)", "relative_intensity": 7, "raman_active": true, "kinetic_energy": "O 66%, Rb 26%"}, {"frequency_cm-1": 119, "symmetry": "B1 (∥ a)", "relative_intensity": 3, "raman_active": true, "kinetic_energy": "O 59%, Rb 37%"}, {"frequency_cm-1": 125, "symmetry": "A1 (∥ c)", "relative_intensity": 0, "raman_active": true, "kinetic_energy": "Pb 52%, Rb 31%, O 17%"}, {"frequency_cm-1": 136, "symmetry": "A2", "relative_intensity": null, "raman_active": true, "kinetic_energy": "O 80%"}, {"frequency_cm-1": 161, "symmetry": "B2 (∥ b)", "relative_intensity": 1, "raman_active": true, "kinetic_energy": "Pb 53%, O 45%"}, {"frequency_cm-1": 196, "symmetry": "B1 (∥ a)", "relative_intensity": 13, "raman_active": true, "kinetic_energy": "O 95%"}, {"frequency_cm-1": 204, "symmetry": "A1 (∥ c)", "relative_intensity": 41, "raman_active": true, "kinetic_energy": "O 92%"}, {"frequency_cm-1": 210, "symmetry": "B2 (∥ b)", "relative_intensity": 4, "raman_active": true, "kinetic_energy": "O 56%, Pb 41%"}, {"frequency_cm-1": 219, "symmetry": "A2", "relative_intensity": null, "raman_active": true, "kinetic_energy": "O 100%"}, {"frequency_cm-1": 260, "symmetry": "B2 (∥ b)", "relative_intensity": 23, "raman_active": true, "kinetic_energy": "O 89%"}, {"frequency_cm-1": 296, "symmetry": "B1 (∥ a)", "relative_intensity": 0, "raman_active": true, "kinetic_energy": "O 99%", "motion": "stretches Pb–O"}, {"frequency_cm-1": 361, "symmetry": "A2", "relative_intensity": null, "raman_active": true, "kinetic_energy": "O 100%", "motion": "stretches Pb–O"}, {"frequency_cm-1": 367, "symmetry": "A1 (∥ c)", "relative_intensity": 100, "raman_active": true, "kinetic_energy": "O 93%", "motion": "stretches Pb–O"}, {"frequency_cm-1": 415, "symmetry": "B1 (∥ a)", "relative_intensity": 51, "raman_active": true, "kinetic_energy": "O 87%", "motion": "stretches Pb–O"}, {"frequency_cm-1": 454, "symmetry": "A2", "relative_intensity": null, "raman_active": true, "kinetic_energy": "O 97%", "motion": "stretches Pb–O"}, {"frequency_cm-1": 466, "symmetry": "B2 (∥ b)", "relative_intensity": 2, "raman_active": true, "kinetic_energy": "O 97%", "motion": "stretches Pb–O"}, {"frequency_cm-1": 489, "symmetry": "A1 (∥ c)", "relative_intensity": 0, "raman_active": true, "kinetic_energy": "O 99%", "motion": "stretches Pb–O"}, {"frequency_cm-1": 501, "symmetry": "B2 (∥ b)", "relative_intensity": 24, "raman_active": true, "kinetic_energy": "O 97%", "motion": "stretches Pb–O"}, {"frequency_cm-1": 576, "symmetry": "B2 (∥ b)", "relative_intensity": 34, "raman_active": true, "kinetic_energy": "O 96%", "motion": "stretches Pb–O"}, {"frequency_cm-1": 595, "symmetry": "A1 (∥ c)", "relative_intensity": 0, "raman_active": true, "kinetic_energy": "O 95%", "motion": "stretches Pb–O"}]}, "ground_state": {"method": "r²SCAN", "program": "dft", "energy_above_hull_meV_per_atom": 0, "magnetic_order": "none"}, "notes_on_the_results": {"notes": ["The Born charges, as means over directions and each element's atoms, are 1.24 for Rb, 3.27 for Pb and −1.91 for O. A line's dipole needn't follow from the mean Born charges, since their principal values run from 2.26 to 4.64 for Pb and from −2.77 to −1.35 for O."]}, "run_times": {"this_property": ["r²SCAN DFPT Γ-point phonons, permittivity and Born charges with their ground state (12 atoms, 72 k-points, further k-points of its own for the field's response): 45 s on 16 vCPUs (AMD EPYC)."]}}